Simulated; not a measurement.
{"formula": "La3PdAg2In3", "space_group": "P-62m", "property": "orbital make-up of the electronic states", "method": {"name": "r²SCAN, with Löwdin's projections of the states", "program": "our DFT code", "known_error": "In our tests on 61 crystals, our DFT code and VASP agreed within 0.05 eV on a centre and 1 point on a share nine times in ten, but another choice of orbitals often changes a share by 10 to 60% of itself, and typically moves a centre by 0.1 eV, or by 0.3 for an early metal's d and 0.7 for a metal's p."}, "notes": ["Our DFT code projects the states on free atoms' orbitals, made orthogonal by Löwdin's method, and our own script averages over energy, so counts and shares are approximate.", "A shell's centre is the mean energy of the middle 80% of its filled states, over all its element's atoms, and its marks are the means around their 10% and 90% points. Its count includes its share of the bonds, so a formally empty shell has one too.", "Energies are from the Fermi level, and states are counted down to −12 eV, or −17 for La 5d, In 5s and In 5p. A shell may have gaps between its marks, so its centre is a mean and needn't be a level. Weight in a distant band can pull a mark far out, and the centre too.", "Densities of states are of both spins, and are converged to about 5%, except beside narrow peaks and in dips. Those at the Fermi level are averaged over about 0.1 eV, so beside a steep edge they take in its tail.", "The rest of the states lies in shells that aren't named, such as most elements' outer s, or in no orbital, as between the atoms. Most metals' empty p shells aren't projected on, so their neighbours' counts and shares take in part of that weight.", "The d shell of La is wide enough to take in part of the neighbours' states, so its weight in the filled states and at the Fermi level can be too high.", "The f shell of La is empty in the free atom, so its count is mixed in from other states, and its weight in the filled states and at the Fermi level depends much on the projection.", "These states are calculated without spin–orbit coupling, which would split In 5p."], "values": {"filled_shells": {"La 5d": {"electrons_per_atom": 2.2, "centre_eV": -1.97, "lower_mark_eV": -5.6, "upper_mark_eV": -0.2}, "La 4f": {"electrons_per_atom": 0.2, "centre_eV": -1.44, "lower_mark_eV": -4.9, "upper_mark_eV": -0.2}, "Pd 4d": {"electrons_per_atom": 9.2, "centre_eV": -3.08, "lower_mark_eV": -4.0, "upper_mark_eV": -2.1}, "Ag 4d": {"electrons_per_atom": 9.7, "centre_eV": -5.35, "lower_mark_eV": -5.7, "upper_mark_eV": -4.9}, "In 5s": {"electrons_per_atom": 1.2, "centre_eV": -5.52, "lower_mark_eV": -7.5, "upper_mark_eV": -2.0}, "In 5p": {"electrons_per_atom": 2.2, "centre_eV": -2.02, "lower_mark_eV": -5.3, "upper_mark_eV": -0.3}}, "states_at_the_fermi_level_per_eV_per_atom": 0.65, "mean_states_per_eV_per_atom_in_ranges_from_the_fermi_level": {"−1.5 to 0 eV": 0.63, "−0.3 to 0 eV": 0.76, "0 to 0.3 eV": 0.77, "0 to 1.5 eV": 0.66}, "shares_at_the_fermi_level_percent": {"La 5d": 49, "In 5p": 29, "La 4f": 5, "Pd 4d": 3, "Ag 4d": 2, "In 5s": 1, "the rest": 11}, "states_at_the_fermi_level_per_eV_per_atom_of_its_element": {"La 5d": 0.96, "La 4f": 0.092, "Pd 4d": 0.16, "Ag 4d": 0.05, "In 5s": 0.024, "In 5p": 0.56}}, "structure": {"cell": {"a": 7.732, "c": 4.404}, "sites": [["La", "3f", 0.4072, 0, 0], ["Pd", "1a", 0, 0, 0], ["Ag", "2d", "1/3", "2/3", 0.5], ["In", "3g", 0.7619, 0, 0.5]], "relaxed_in": "r²SCAN", "starting_structure": "a calculated one from the Open Quantum Materials Database"}, "ground_state": {"method": "r²SCAN", "program": "our DFT code", "energy_above_hull_meV_per_atom": 29, "magnetic_order": "none"}, "notes_on_the_results": {"notes": ["Within 1.5 eV of the Fermi level the density of states, per eV and atom and averaged over about 0.1 eV, is highest (0.91) at +1.25 eV. Within 1.5 eV of the Fermi level it is lowest (0.25) at +0.75 eV."]}, "run_times": {"this_property": ["Our DFT code, r²SCAN single point with density of states (9 atoms, 288 k-points, 1,500-point k-mesh for the density of states): 34 s on 16 vCPUs (AMD EPYC)."]}}